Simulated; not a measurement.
{"step": "CH2NCH* → CH2* + HCN*", "face": "Ni₂Al₃(10-11)", "about": "Part of a network of reactions for the thermal atomic layer deposition of Ni2Al3 on itself. The slab was cut from the crystal at rev-vdW-DF2's lattice (a = 4.023, c = 4.895 Å), and is 8.5 Å thick, with its lowest 56% of atoms held and Al outermost. In rev-vdW-DF2 it had the lowest surface energy of 27 endings of 9 low-index faces that aren't polar, each in its smallest cell, at chemical potentials midway between those of the film's equilibria with its two neighbouring solids. In rev-vdW-DF2's tests of this slab with Cl, CO and an adatom, a finer k-mesh than the energies' moved an energy of adsorption by up to 0.01 eV (0.9%), a wider cell (where the site was the same) by 0.01 eV (0.9%), and more held layers by 0.04 eV (2.9%), where the percentages are of those energies' mean size.", "method": "Plane-wave PAW DFT in our DFT code. rev-vdW-DF2 made the structures and vibrations, from starts that learned potentials proposed, and r²SCAN+rVV10, optB88-vdW and RPBE are single points on those structures. optB88-vdW is close kin to rev-vdW-DF2, so their agreement shows little, and RPBE has no dispersion, so it binds large fragments too weakly. A star marks what is adsorbed. Each fragment is alone in its cell on a clean face, where a film that grows is crowded and rough. Energies are electronic, with no zero-point energy unless they say so. The slab is Al60Ni30, with its lowest 50 atoms held, in a cell of 1.21 nm² by 25 Å, with a dipole correction. Its k-mesh is 2×2 shifted for structures and 3×3 for energies, which are extrapolated from a Gaussian smearing of 0.2 eV. Each energy had a search for lower electronic states. rev-vdW-DF2's also tested for a magnet, and the other methods have spin only where it found one. Wavenumbers are with the slab held still, so by the reduced mass the stretch of a bond to one of its atoms is too low, by up to about half where that atom is much the lighter. Reactants and products are each at their lowest found, and apart, from runs that aren't among those timed here. Atoms count as bonded within 1.22 times the sum of their covalent radii plus 0.1 Å, and hollows of different stacking aren't told apart.", "search": "The learned potential PET-MAD began 18 scans and 40 guesses with the bonds half made, and refined the lowest, which it also tried at 24 other places. Another learned potential climbed from 32 copies of the lowest tops. DFT tried 2 of the lowest paths, and a lower one may exist. Moves between sites and conformers are taken to be faster than the step. One calculator jumped between all these structures, which is the likely cause of any warning on its trajectory's energy.", "known_errors": ["Against 15 barriers of small molecules on Ru, Rh, Ir and NiAl, derived from measurements (three are those of functionals that match molecular beams, one of them RPBE), the mean absolute error was 0.41 eV (46% of the mean size) in rev-vdW-DF2, 0.50 (55%) in r²SCAN+rVV10, 0.35 (39%) in optB88-vdW and 0.16 (18%) in RPBE. On average rev-vdW-DF2 put the 7 from the gas 0.56 eV (77%) too low, the 5 splittings on the surface 0.29 eV (31%) too low and the 3 recombinations 0.28 eV (22%) too high. In rev-vdW-DF2, 29 differences between them of over 0.2 eV (0.87 on average) were 58% off, and 86% had the right sign. So rev-vdW-DF2 missed our pass mark (0.2 eV and 25%, with differences under 50% off and 85% right in sign). RPBE met it. Trends between faces are barely tested. No measured case had a halogen, a precursor or a large ligand, or was on Mo or a silicide.", "A random 162 steps were searched again on PET-MAD alone, about three times as hard and from another seed. In rev-vdW-DF2 its top was over 0.1 eV lower (about 14% of a typical barrier) in 24, and that much higher in 11. Only 10 of the lower ones were converged saddles that lead to the products, and those were at most 0.5 eV lower.", "As a test of the program alone, VASP made r²SCAN+rVV10 single points on the same structures for 1099 steps of smaller fragments without spin. Its barriers differed from our DFT code's by a mean 0.004 eV (0.6% of their mean size), and by at most 0.03."], "outcome": "The top is a saddle that was converged on DFT's forces, with a negative curvature along its mode. DFT relaxations from its two sides gave the structures before and after it. Those could stop at 0.05 eV/Å, so either may be a shelf and no true minimum.", "top_above_the_reactants_eV": {"rev-vdW-DF2": 1.01, "r²SCAN+rVV10": 0.99, "optB88-vdW": 0.96, "RPBE": 1.16, "range": "0.20 eV, 19% of their mean size (0.05 eV without RPBE)"}, "reaction_energy_eV": {"rev-vdW-DF2": -0.8, "r²SCAN+rVV10": -0.92, "optB88-vdW": -0.92, "RPBE": -0.72, "range": "0.20 eV, 24% of their mean size (0.12 eV without RPBE)", "signs": "agree"}, "rates": {"about": "By transition-state theory, at kT/h over the highest in free energy of the top and the two sides, with no tunnelling, diffusion or count of equivalent paths. Where two fragments meet, a constant is per site, and is to be multiplied by both coverages. The adsorbate's atoms vibrate harmonically on a rigid slab, with imaginary modes and those under 50 cm⁻¹ raised to that, which understates the entropy of what is loosely bound.", "°C": [200, 300, 400], "forward": {"rev-vdW-DF2_zero_point_change_to_the_top_eV": -0.12, "rev-vdW-DF2_prefactor_over_the_top_at_300_°C_per_s": "8.3e+12", "log10_rate_constant_per_s": {"rev-vdW-DF2": [3.3, 5.1, 6.3], "r²SCAN+rVV10": [3.6, 5.3, 6.5], "optB88-vdW": [3.9, 5.6, 6.7], "RPBE": [1.8, 3.8, 5.2], "range": [2.1, 1.8, 1.5], "range_without_RPBE": [0.6, 0.5, 0.4]}}, "backward": {"rev-vdW-DF2_zero_point_change_to_the_top_eV": -0.02, "rev-vdW-DF2_prefactor_over_the_top_at_300_°C_per_s": "8.1e+12", "log10_rate_constant_per_s": {"rev-vdW-DF2": [-6.3, -2.9, -0.5], "r²SCAN+rVV10": [-7.2, -3.7, -1.2], "optB88-vdW": [-6.9, -3.4, -1.0], "RPBE": [-7.0, -3.5, -1.0], "range": [0.9, 0.8, 0.7], "range_without_RPBE": [0.9, 0.8, 0.7]}}}, "in_rev-vdW-DF2": {"apart": {"CH2NCH*": "C to 1 Al (×2); N to 1 Al", "CH2*": "C to 2 Al", "HCN*": "C to 2 Al; N to 2 Al"}, "along_the_path": {"before": {"eV_against_the_top_on_the_structures_mesh": -1.0, "parting_N3–C4_Å": 1.47, "bonded": "C to 2 Al; N to 2 Al; C to 1 Al"}, "top": {"eV_against_the_top_on_the_structures_mesh": 0.0, "parting_N3–C4_Å": 2.04, "bonded": "C to 2 Al (×2); N to 2 Al"}, "after": {"eV_against_the_top_on_the_structures_mesh": -1.17, "parting_N3–C4_Å": 3.13, "bonded": "C to 2 Al (×2); N to 2 Al"}}, "at_the_top": {"bonds_to_the_slab_Å": {"C1–Al(s)": [2.04, 2.09], "N3–Al(s)": [1.88, 1.89], "C4–Al(s)": [2.15, 2.19]}, "own_bonds_Å": {"C1–H2": 1.11, "C1–N3": 1.44, "C4–H5": 1.1, "C4–H6": 1.1}, "bader_charge_e": -3.13, "bader_charges_e": {"C1": -0.87, "H2": 0.01, "N3": -1.52, "C4": -0.81, "H5": 0.02, "H6": 0.04}, "work_function_eV": {"clean": 3.87, "with_it": 3.86}, "largest_move_of_a_slab_atom_Å": 0.64, "wavenumbers_cm-1": "361i 199 228 397 403 433 486 517 541 677 759 889 987 1142 1320 2911 2936 3032", "structure_Å": "C1 0.00 0.00 1.38; H2 0.13 0.35 2.42; N3 0.49 -1.32 1.09; C4 -0.11 -3.14 1.79; H5 -0.99 -2.91 2.42; H6 0.77 -3.20 2.44; Al(s) -1.56 0.57 0.19; Al(s) 1.15 1.16 0.07; Al(s) 2.00 -1.64 -0.01; Al(s) -0.71 -2.18 -0.08; Al(s) -0.08 -4.70 0.33"}}, "run_times": ["a search for a fragment's poses with the learned potential PET-MAD (96 atoms): 796 s on 16 vCPUs (Intel Xeon).", "a search for a step's saddles with the learned potential PET-MAD (96 atoms): 839 s on 16 vCPUs (Intel Xeon).", "rev-vdW-DF2 search for a saddle and its ends in our DFT code, with the learned potential PET-MAD choosing the steps (96 atoms): 560 s on 16 vCPUs (AMD EPYC).", "rev-vdW-DF2 relaxation of a slab in our DFT code (90 atoms): 31 s on 16 vCPUs (AMD EPYC).", "rev-vdW-DF2 single point on a slab in our DFT code, with a search for lower electronic states, 3 runs (90 to 96 atoms): 43 to 650 s each on 16 vCPUs (AMD EPYC, Intel Xeon).", "r²SCAN+rVV10 single point on a slab in our DFT code, with a search for lower electronic states, 2 runs (90 to 96 atoms): 135 to 175 s each on 16 vCPUs (AMD EPYC).", "optB88-vdW single point on a slab in our DFT code, with a search for lower electronic states, 2 runs (90 to 96 atoms): 32 to 104 s each on 16 vCPUs (AMD EPYC, Intel Xeon).", "RPBE single point on a slab in our DFT code, with a search for lower electronic states, 2 runs (90 to 96 atoms): 42 to 85 s each on 16 vCPUs (AMD EPYC, Intel Xeon).", "searches for saddles and their ends with a learned potential, and not DFT (96 atoms): 11 s on one shared H100.", "rev-vdW-DF2 force constants of an adsorbate by finite differences in our DFT code (96 atoms): 459 s on 16 vCPUs (AMD EPYC)."]}